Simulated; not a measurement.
{"formula": "LaPd3Al2", "space_group": "P6/mmm", "property": "electric field gradients and quadrupole couplings", "method": {"name": "r²SCAN", "program": "our DFT code", "known_error": "In our tests on 74 crystals, 83 quadrupole couplings of various elements lay typically 10% from the measured ones, and within 25% four times in five, though small ones can be far off."}, "notes": ["The gradients are for atoms at rest. Vzz is the tensor's principal value of largest size. A coupling is the size of eQVzz/h, for the isotope's tabulated quadrupole moment Q (Stone, IAEA, INDC(NDS)-0833, 2021).", "The gradient at Pd is what is left of large parts that cancel. In our repeats of gradients over 0.3 × 10²¹ V/m² that passed our other checks, our DFT code's and VASP's sizes differed by over a quarter at 3 of 36 sites of Pd and 12 of 55 of Pt."], "caution": "Some of these results are doubtful; see the notes after them.", "values": {"sites": {"La": {"Vzz_1e21_V_per_m2": 4.11, "asymmetry": 0.0, "isotope": "139La", "quadrupole_coupling_size_MHz": 20.5, "highest_NQR_line_MHz": 4.38}, "Pd": {"Vzz_1e21_V_per_m2": -4.15, "asymmetry": 0.3, "isotope": "105Pd", "quadrupole_coupling_size_MHz": 66.2, "highest_NQR_line_MHz": 19.5}, "Al": {"Vzz_1e21_V_per_m2": -2.44, "asymmetry": 0.0, "Vzz_axis": "along c", "isotope": "27Al", "quadrupole_coupling_size_MHz": 8.64, "highest_NQR_line_MHz": 2.59}}}, "structure": {"cell": {"a": 5.665, "c": 3.949}, "sites": [["La", "1a", 0, 0, 0], ["Pd", "3g", 0.5, 0, 0.5], ["Al", "2c", "1/3", "2/3", 0]], "relaxed_in": "r²SCAN", "starting_structure": "a calculated one from the Alexandria database"}, "ground_state": {"method": "r²SCAN", "program": "our DFT code", "energy_above_hull_meV_per_atom": 15, "magnetic_order": "none"}, "notes_on_the_results": {"notes": ["By Löwdin's projections, Al's p orbital along the axis of Vzz holds 0.84 electrons, and the two across it 0.71 each on average. These counts move charge from anions to cations, so they compare only between sites with like neighbours, and to about 0.03 electron. In our tests an imbalance of under 0.2 electron followed the gradient poorly.", "At La and Pd, a coarser mesh of k-points may change the gradient by up to a quarter, or by 0.04 × 10²¹ V/m² where it is small.", "The remaining notes are on the crystal's structure and ground state.", "The crystal lies 15 meV per atom above another structure of this formula, one from OQMD in space group Pnma."]}, "run_times": {"this_property": ["Our DFT code, r²SCAN single point with electric field gradients (6 atoms, 4,725 k-points): 10 s on 16 vCPUs (AMD EPYC).", "Our DFT code, r²SCAN single point with electric field gradients (6 atoms, 1,936 k-points): 15 s on 4 vCPUs (AMD EPYC).", "Our DFT code, r²SCAN single point (6 atoms, 1,053 k-points): 12 s on 4 vCPUs (AMD EPYC).", "Together these used 4.5 vCPU-minutes."]}}